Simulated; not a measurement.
{"formula": "Zn8Se7S", "space_group": "F-43m", "property": "electronic permittivity and Born charges", "method": {"name": "HSE06 perturbation theory, with the ions held, on the structure from r²SCAN", "program": "dft", "known_error": "In our tests of HSE06 on 19 crystals without moments, the electronic permittivity was typically 2% from the measured one, and at worst 35% too low."}, "notes": ["Those differ slightly, which adds to the error of any difference between the runs, and can by itself fail a check.", "The indices and the reflectance, at normal incidence, hold well below the gap and above the vibrations, and the polarisability is by Clausius and Mossotti's relation.", "Tensors have x along a and y in the plane of a and b, and a Born tensor is that of the atom at its site's listed position, with a row for each direction of the field. An element's sites are numbered in the structure's order.", "The structure's stability wasn't tested in HSE06.", "The remaining notes are on the crystal's structure and ground state.", "The gap in r²SCAN is typically 20 to 30% too narrow, by our tests."], "values": {"electronic_permittivity": 5.94, "refractive_index": 2.44, "principal_refractive_indices": [2.436, 2.436, 2.436], "birefringence": 0.0, "reflectance_below_the_gap": 0.175, "electronic_polarisability_Å3_per_formula_unit": 53.1, "electronic_permittivity_tensor": [[5.94, 0, 0], [0, 5.94, 0], [0, 0, 5.94]], "born_charges_e": [{"site": "Zn1", "mean": 2.03}, {"site": "Zn2", "mean": 2.07, "tensor": [[2.07, -0.01, -0.01], [-0.01, 2.07, -0.01], [-0.01, -0.01, 2.07]]}, {"site": "Se1", "mean": -2.03}, {"site": "Se2", "mean": -2.02, "tensor": [[-1.97, 0, 0], [0, -2.04, 0], [0, 0, -2.04]]}, {"site": "S", "mean": -2.27}]}, "structure": {"cell": {"a": 11.264}, "sites": [["Zn", "16e", 0.1252, 0.1252, 0.1252], ["Zn", "16e", 0.6216, 0.6216, 0.6216], ["Se", "4a", 0, 0, 0], ["Se", "24g", 0.5006, 0.25, 0.25], ["S", "4b", 0.5, 0.5, 0.5]], "relaxed_in": "r²SCAN", "starting_structure": "an ordered model of a disordered alloy, made by putting other elements into a structure from the Materials Project or the Crystallography Open Database and relaxing it with the learned potential PET-OMat"}, "ground_state": {"method": "r²SCAN", "program": "dft", "energy_above_hull_meV_per_atom": 5, "magnetic_order": "none"}, "run_times": {"this_property": ["HSE06 single point (16 atoms, 16 k-points): 25 s on 16 vCPUs (AMD EPYC).", "HSE06 DFPT permittivity and Born charges with their ground state, 2 runs (16 atoms, 2×2×2 k-mesh for the exact exchange in that response): 11 min (4×4×4 k-mesh, 8×8×8 k-mesh for the field's response in a reduced basis) and 17 min (16 k-points, 16-point k-mesh for the field's response in a reduced basis) on 32 vCPUs (AMD EPYC).", "r²SCAN DFPT permittivity and Born charges with their ground state (16 atoms, 16 k-points): 93 s on 4 vCPUs (AMD EPYC).", "r²SCAN DFPT permittivity and Born charges with their ground state (16 atoms, 4×4×4 k-mesh, 4×4×4 k-mesh for the density and further k-points of its own for the field's response): 32 s on 16 vCPUs (AMD EPYC).", "Together these used 15 vCPU-hours."]}}